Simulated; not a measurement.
{"formula": "LiHoS2", "space_group": "R-3m", "property": "electric field gradients and quadrupole couplings", "method": {"name": "r²SCAN", "program": "our DFT code", "known_error": "In our tests on 74 crystals, 83 quadrupole couplings of various elements lay typically 10% from the measured ones, and within 25% four times in five, though small ones can be far off."}, "notes": ["The gradients are for atoms at rest. Vzz is the tensor's principal value of largest size. A coupling is the size of eQVzz/h, for the isotope's tabulated quadrupole moment Q (Stone, IAEA, INDC(NDS)-0833, 2021).", "Any hyperfine field from the 4f moments of Ho is left out.", "The remaining notes are on the crystal's structure and ground state.", "Ho is calculated as trivalent, with its 4f electrons held in the core, so their moment and levels are left out. Its PAW file is pslibrary's, regenerated with an added f projector that was set by agreement with VASP.", "The gap in r²SCAN is usually too narrow, but the 4f levels that are left out, above all Pr's and Tb's, can really lie inside a wide gap, and make the real one narrower still."], "caution": "The crystal's structure or ground state is in some doubt; see the notes after the results.", "values": {"sites": {"Li": {"Vzz_1e21_V_per_m2": 0.022, "asymmetry": 0.0, "Vzz_axis": "along c", "isotope": "7Li", "quadrupole_coupling_size_MHz": 0.021, "highest_NQR_line_MHz": 0.01}, "Ho": {"Vzz_1e21_V_per_m2": null}, "S": {"Vzz_1e21_V_per_m2": -0.27, "asymmetry": 0.0, "isotope": "33S", "quadrupole_coupling_size_MHz": 0.456, "highest_NQR_line_MHz": 0.228}}}, "structure": {"cell": {"a": 3.883, "c": 18.489}, "sites": [["Li", "3a", 0, 0, 0], ["Ho", "3b", 0, 0, 0.5], ["S", "6c", 0, 0, 0.2495]], "relaxed_in": "r²SCAN", "starting_structure": "a calculated one from the Materials Project"}, "ground_state": {"method": "r²SCAN", "program": "our DFT code", "energy_above_hull_meV_per_atom": 0, "magnetic_order_without_4f_moments": "none"}, "notes_on_the_results": {"notes": ["In 10²¹ V/m², Vzz comes out as +2.02 (asymmetry 0.00) at Ho. That isn't given as a value, since the 4f electrons are frozen as a round shell, which leaves out their own gradient.", "The remaining notes are on the crystal's structure and ground state.", "Only estimates put some other structures of this formula higher, so one may still be lower. They rest partly on a stored DFT result in VASP's r²SCAN+rVV10, shifted by a fit to the scale of our DFT code's r²SCAN, and partly on a structure that a learned potential relaxed, and DFT didn't."]}, "run_times": {"this_property": ["Our DFT code, r²SCAN single point with electric field gradients (4 atoms, 500 k-points): 3 s on 4 vCPUs (AMD EPYC)."]}}